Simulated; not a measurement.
{"formula": "La6RuZn5", "space_group": "Immm", "property": "plasma frequency and Fermi velocity", "method": {"name": "r²SCAN", "program": "The DFT code and BoltzTraP2 26.3.1", "known_error": "In our tests on 28 metals, its plasma frequencies missed the measured ones by 13% in the median and were mostly too high, most of all in the magnets Fe and FeSn, at 1.7 and 2.6 times the measured."}, "notes": ["BoltzTraP2 interpolated the bands from 2044 irreducible k-points. The sums over the Fermi surface are at 300 K, without spin–orbit coupling. The plasma frequency is Drude's, unscreened. All electrons are taken to have one mean free path λ, which isn't calculated. Correlations that make electrons heavier are left out."], "values": {"plasma_frequency_eV": 3.01, "rms_fermi_velocity_1e5_m_per_s": 3.5, "resistivity_times_mean_free_path_1e-16_ohm_m2": 20.3, "lowest_plasma_frequency_eV": 2.81, "highest_plasma_frequency_eV": 3.33, "resistivity_times_mean_free_path_along_best_axis_1e-16_ohm_m2": 16.7, "resistivity_times_mean_free_path_along_worst_axis_1e-16_ohm_m2": 23.3}, "structure": {"cell": {"a": 5.265, "b": 7.452, "c": 15.712}, "sites": [["La", "4g", 0, 0.2366, 0], ["La", "8l", 0, 0.2614, 0.3431], ["Ru", "2b", 0, 0.5, 0.5], ["Zn", "2c", 0.5, 0.5, 0], ["Zn", "4i", 0, 0, 0.1823], ["Zn", "4j", 0.5, 0, 0.3288]], "relaxed_in": "r²SCAN", "starting_structure": "a calculated one from the Alexandria database"}, "ground_state": {"method": "r²SCAN", "program": "dft", "energy_above_hull_meV_per_atom": 30, "magnetic_order": "none"}, "notes_on_the_results": {"notes": ["The plasma frequency is 3.33 eV along a, 2.85 along c and 2.81 along b, with a root mean square of 3.01. On their own k-mesh, these sums have 0.73 states per eV and atom at the Fermi level.", "The resistivity times λ is 16.7 × 10⁻¹⁶ Ω m² along a, 22.3 along c and 23.3 along b, with a harmonic mean of 20.3."]}, "run_times": {"this_property": ["r²SCAN single point with band energies, 10 runs (12 atoms, 144 k-points): from 13 s (bands at 50 k-points) to 63 s (bands at 1,022 k-points) on 16 vCPUs (AMD EPYC), summing to 6.6 min.", "BoltzTraP2, band interpolation and Boltzmann transport, 5 runs (12 atoms): from 4 s (7 bands, 50 irreducible k-points) to 31 s (8 bands, 2,044 irreducible k-points) on 4 vCPUs (AMD EPYC), summing to 50 s.", "Together these used 1.8 vCPU-hours."]}}